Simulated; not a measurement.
{"formula": "CeCoAl", "space_group": "C2/m", "property": "plasma frequency and Fermi velocity", "method": {"name": "r²SCAN", "program": "The DFT code and BoltzTraP2 26.3.1", "known_error": "In our tests on 28 metals, its plasma frequencies missed the measured ones by 13% in the median and were mostly too high, most of all in the magnets Fe and FeSn, at 1.7 and 2.6 times the measured."}, "notes": ["BoltzTraP2 interpolated the bands from 3958 irreducible k-points. The sums over the Fermi surface are at 300 K, without spin–orbit coupling. The plasma frequency is Drude's, unscreened. All electrons are taken to have one mean free path λ, which isn't calculated. Correlations that make electrons heavier are left out.", "Where Ce's 4f states lie at the Fermi level, their correlation can make the real velocity and plasma frequency far lower.", "The remaining notes are on the crystal's structure and ground state.", "r²SCAN leaves the 4f electron of trivalent Ce at the Fermi level, which can make an insulator a metal. A partly filled 4f shell has several states in r²SCAN, and a calculation can end in one that is up to 0.1 eV per atom above the lowest."], "caution": "The crystal's structure or ground state is in some doubt; see the notes after the results.", "structure": {"cell": {"a": 11.315, "b": 4.468, "c": 4.678, "beta": 110.86}, "sites": [["Ce", "4i", 0.1316, 0, 0.3602], ["Co", "4i", 0.1851, 0, 0.8419], ["Al", "4i", 0.4154, 0, 0.1689]], "relaxed_in": "r²SCAN", "starting_structure": "a calculated one from the Materials Project"}, "values": {"plasma_frequency_eV": 1.84, "rms_fermi_velocity_1e5_m_per_s": 1.91, "resistivity_times_mean_free_path_1e-16_ohm_m2": 30.3, "lowest_plasma_frequency_eV": 1.65, "highest_plasma_frequency_eV": 2.14, "resistivity_times_mean_free_path_along_best_axis_1e-16_ohm_m2": 23.6, "resistivity_times_mean_free_path_along_worst_axis_1e-16_ohm_m2": 36.4}, "ground_state": {"method": "r²SCAN", "program": "dft", "energy_above_hull_meV_per_atom": 0, "magnetic_order": "none"}, "notes_on_the_results": {"notes": ["The plasma frequency is 2.14 eV at 9° from the normal to the ab plane, 1.68 along b and 1.65 at 9° from a, with a root mean square of 1.84. On their own k-mesh, these sums have 0.65 states per eV and atom at the Fermi level.", "The resistivity times λ is 23.6 × 10⁻¹⁶ Ω m² at 7° from c, 34.2 along b and 36.4 at 7° from the normal to the bc plane, with a harmonic mean of 30.3.", "The remaining notes are on the crystal's structure and ground state.", "Learned potentials relaxed some other structures of this formula and put them higher, and DFT didn't calculate them, so one may still be lower."]}, "run_times": {"this_property": ["r²SCAN single point with band energies, 9 runs (6 atoms, 432 k-points): from 14 s (bands at 216 k-points) to 30 s (bands at 1,429 k-points) on 16 vCPUs (AMD EPYC), summing to 2.9 min.", "BoltzTraP2, band interpolation and Boltzmann transport, 3 runs (6 atoms, 8 bands): from 5 s (216 irreducible k-points) to 11 s (1,429 irreducible k-points) on 4 vCPUs (AMD EPYC), summing to 22 s.", "BoltzTraP2, band interpolation and Boltzmann transport (6 atoms, 8 bands, 3,958 irreducible k-points): 31 s on 32 vCPUs (AMD EPYC).", "Together these used 64 vCPU-minutes."]}}